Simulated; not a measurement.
{"formula": "AgAlSeS", "space_group": "I2_12_12_1", "property": "effective masses", "method": {"name": "r²SCAN without spin–orbit coupling or phonons, as the bare bands' conductivity masses, averaged over each edge's carriers at 300 K", "program": "The DFT code and BoltzTraP2 26.3.1", "known_error": "In our tests against HSE06 with spin–orbit coupling, r²SCAN's mean masses were 8% off for the electrons of 12 semiconductors and 13% off for the holes of nine, which were mostly too light."}, "notes": ["A carrier's mass is the harmonic mean over directions.", "The distance to the next band is the least at one k-point, among the states within 0.1 eV of the edge.", "Coordinates of k are in the reciprocal axes of the conventional cell.", "The remaining notes are on the crystal's structure and ground state.", "r²SCAN puts Cu's and Ag's filled d levels too high, so such a compound's gap is typically 0.6 to 1.1 eV too narrow, and can close."], "values": {"electron_mass_mₑ": 0.22, "electron_masses_by_direction_mₑ": {"along c": 0.21, "along b": 0.22, "along a": 0.23}, "electron_density_of_states_mass_mₑ": 0.21, "effective_density_of_conduction_states_at_300_K_per_cm3": 2.5e+18, "conduction_bottom_at": "Γ", "distance_to_the_next_conduction_band_eV": 0.91, "hole_mass_mₑ": 1.5, "hole_masses_by_direction_mₑ": {"along b": 1.2, "along a": 1.4, "along c": 2.0}, "hole_density_of_states_mass_mₑ": 2.2, "effective_density_of_valence_states_at_300_K_per_cm3": 8.2e+19, "valence_top_at": "near k = (0, 0.62, 0)", "distance_to_the_next_valence_band_eV": 0.12}, "structure": {"cell": {"a": 5.763, "b": 5.96, "c": 10.63}, "sites": [["Ag", "4c", 0, 0.25, 0.1068], ["Al", "4c", 0, 0.25, 0.6213], ["Se", "4a", 0.2801, 0, 0.25], ["S", "4b", 0.25, 0.5515, 0]], "relaxed_in": "r²SCAN", "starting_structure": "a calculated one from the Open Quantum Materials Database"}, "ground_state": {"method": "r²SCAN", "program": "dft", "energy_above_hull_meV_per_atom": 4, "magnetic_order": "none"}, "run_times": {"this_property": ["r²SCAN single point with band energies, 3 runs (8 atoms, 72 k-points): from 5 s (bands at 1 k-point) to 12 s (bands at 84 k-points) on 4 vCPUs (AMD EPYC), summing to 27 s.", "r²SCAN single point with band energies, 4 runs (8 atoms, 72 k-points): from 9 s (bands at 320 k-points) to 16 s (bands at 286 k-points) on 16 vCPUs (AMD EPYC), summing to 48 s.", "BoltzTraP2, band interpolation and Boltzmann transport (8 atoms, 4 bands, 657 irreducible k-points): 22 s on 4 vCPUs (AMD EPYC).", "Together these used 16 vCPU-minutes."]}}